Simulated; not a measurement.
{"formula": "Ga2O3", "space_group": "R3m", "property": "effective masses", "method": {"name": "r²SCAN without spin–orbit coupling or phonons, as the bare bands' conductivity masses, averaged over each edge's carriers at 300 K", "program": "The DFT code and BoltzTraP2 26.3.1", "known_error": "In our tests against HSE06 with spin–orbit coupling, r²SCAN's mean masses were 8% off for the electrons of 12 semiconductors and 13% off for the holes of nine, which were mostly too light."}, "notes": ["A carrier's mass is the harmonic mean over directions.", "The distance to the next band is the least at one k-point, among the states within 0.1 eV of the edge.", "The remaining notes are on the crystal's structure and ground state.", "The gap in r²SCAN is typically 20 to 30% too narrow, by our tests."], "caution": "The crystal's structure or ground state is in some doubt; see the notes after the results.", "structure": {"cell": {"a": 3.141, "c": 17.895}, "sites": [["Ga", "3a", 0, 0, 0], ["Ga", "3a", 0, 0, 0.5002], ["O", "3a", 0, 0, 0.1117], ["O", "3a", 0, 0, 0.6648], ["O", "3a", 0, 0, 0.8861]], "relaxed_in": "r²SCAN", "starting_structure": "a calculated one from the Alexandria database"}, "values": {"electron_mass_mₑ": 0.25, "electron_masses_by_direction_mₑ": {"in the ab plane": 0.25, "along c": 0.26}, "electron_density_of_states_mass_mₑ": 0.25, "effective_density_of_conduction_states_at_300_K_per_cm3": 3.1e+18, "conduction_bottom_at": "Γ", "distance_to_the_next_conduction_band_eV": 3.57, "hole_mass_mₑ": 1.3, "hole_masses_by_direction_mₑ": {"in the ab plane": 3.0, "along c": 0.6}, "hole_density_of_states_mass_mₑ": 2.2, "effective_density_of_valence_states_at_300_K_per_cm3": 8.5e+19, "valence_top_at": "Γ", "distance_to_the_next_valence_band_eV": 0.27}, "measured": ["Measured on Ga2O3 (β, C2/m): electron mass 0.28 m_e (isotropic average, n-type, optical Hall effect).", "Measured on Ga2O3 (beta, monoclinic, C2/m): electron mass 0.28 m_e.", "Measured on Ga2O3 (β, C2/m): electron mass 0.284 m_e (single crystal, 300 K, isotropic, no detectable anisotropy, n-type, optical Hall effect).", "Measured on Ga2O3 (β, C2/m): electron mass 0.28 m_e (single crystal, approximate)."], "ground_state": {"method": "r²SCAN", "program": "dft", "energy_above_hull_meV_per_atom": 87, "magnetic_order": "none"}, "notes_on_the_results": {"notes": ["The remaining notes are on the crystal's structure and ground state.", "The crystal lies 87 meV per atom above another structure of this formula, a measured one (COD 2004987) in space group C2/m."]}, "run_times": {"this_property": ["r²SCAN single point with band energies, 5 runs (5 atoms, 256 k-points): from 7 s (bands at 132 k-points) to 12 s (bands at 320 k-points) on 4 vCPUs (AMD EPYC), summing to 45 s.", "BoltzTraP2, band interpolation and Boltzmann transport (5 atoms, 3 bands, 655 irreducible k-points): 19 s on 4 vCPUs (AMD EPYC).", "Together these used 4.3 vCPU-minutes."]}}